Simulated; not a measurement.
{"property": "capture of carriers at a defect's level", "host": "hexagonal La₂O₃", "formula": "La2O3", "space_group": "P-3m1", "defect": "Ni on a site of La", "symbol": "Ni_La", "level": "(+2/+1)", "series": ["Capture at the levels of Ni_La in hexagonal La₂O₃", "Capture at the (+2/+1) level of Ni_La in hexagonal La₂O₃, alone and with a neighbouring defect", "Capture at the (+2/+1) level of defects on a site of La in hexagonal La₂O₃", "Capture at the (+2/+1) level of Ni on a cation's site, in several hosts"], "method": "Every value is calculated by DFT, and not measured, in our plane-wave PAW DFT code. Each is under its method's name: the screened hybrid HSE06; DD-r²SCAN, which is r²SCAN with a share of 1/ε∞ = 0.225 of unscreened exact exchange; the middle-range hybrid HISS; or plain r²SCAN, whose gap is too narrow. The cell has 120 sites, on r²SCAN's lattice, with one mean-value k-point and smooth cutoffs centred on 510 eV (HSE06 and HISS) and 540 eV (DD-r²SCAN and r²SCAN). Each charge's start came from a search of many sites, shapes and spins in r²SCAN and HSE06. HSE06 relaxed those starts. To find two states that a downhill path joins, one charge's structure is then given the other charge and relaxed. Each method relaxed both states at those spins, and followed each along the line through the minima, with closed shells kept unpolarised. Lower electronic states were searched for at both minima's structures, and not at the other points. The points take a looser SCF tolerance than the default, which moved a test's energy by under 0.2 meV. Where the carrier leaves its orbital on the defect, the difference of the two curves is extended as a straight line. Levels have Kumagai and Oba's correction (Phys. Rev. B 89, 195205), and count from that method's own band edges. The ions beyond the cell are added, as a second vibration that a point charge displaces, to the relaxation energies, Huang–Rhys factors, light, barriers and cross-sections. Cross-sections follow Alkauskas, Yan and Van de Walle (Phys. Rev. B 90, 075202), on each method's anharmonic curves. All take HSE06's electron–phonon coupling with the bands within 26 meV of the edge, uncorrected for the cell's charge, and a point charge's Sommerfeld factor at HSE06's harmonic mean mass. That analysis is by our own code. There is no spin–orbit coupling, dispersion term, vibrational entropy or narrowing of the gap by vibrations.", "lab_check": {"result": "This kind missed most of the marks that were set before it was compared with measurements. Only its levels passed. The figures are HSE06's, mostly for Si, Ge and GaN, and no gate oxide or silicon nitride was checked.", "levels": "Passed in HSE06 and DD-r²SCAN, and missed in the other two. 55 of 57 were found, and missed by 0.13 eV on average (10% of the gap), and by up to 0.67. DD-r²SCAN's missed by 0.13, HISS's by 0.18 and r²SCAN's by 0.28. Differences within a host missed by 0.14 eV, which is 90% of their mean size, though those over 0.2 eV had the right sign in 93% of pairs. The only three in oxides (Ga₂O₃ and ZnO) were all about 0.4 eV too shallow (34 to 71% of their depth). HSE06's gaps of GaN and AlN are 8% too narrow, and the other hybrids' 5 to 16% too wide. Oxides' gaps may be further off.", "relaxation_energies": "Missed. 20 were too large by 0.17 eV on average (53% of the measured mean), as an offset and not a factor, and the other hybrids' were larger still. In GaN about 0.07 eV of that comes from how the measured ones are defined. Changes within a host were good to 28%, and those over 0.1 eV had the right sign in 96% of pairs. Ten phonon energies were 37% too low, largely as they leave out the ions beyond the cell.", "light": "Missed. All 16 energies were too low, by 0.45 eV on average (17%; DD-r²SCAN's missed by 12% and HISS's by 11%) and by up to 1.3 in ZnO, though changes over 0.2 eV within a host all had the right sign. Ten widths in GaN were within 11% on average, but their order was unreliable.", "cross_sections": "Missed badly. 30 of 44 got a value. The 16 that release under three times their relaxation energy were off by a median factor of 10, and by up to 10⁵. The other 14 were off by a median factor of about 6,000, and by up to 10¹⁰ or more, nearly all too low, as were all 7 at attractive centres.", "barriers": "Missed. The cross-sections' own had a value for only 11, which missed by 0.02 eV on average, or as much as their size. Of the 16 classical barriers on the curves, 8 were under 0.1 eV, and the rest were 0.12 to 2.3 eV. So a high barrier or a small cross-section here doesn't show that the real capture is slow."}, "known_error": "A random sample, of 69 levels of 25 defects, was repeated in HSE06 in a cell about twice as large, at one k-point. In gaps over 2 eV the levels moved by 0.3% of the gap on average, the relaxation energies by 1.5% of their mean and the barriers by 5% of theirs. In narrower gaps those were 1.3%, 7% and 27%, the last mostly in a few cases. Cross-sections typically moved under twofold, but at worst by over 10⁵ (in Ge). By the later, fuller set of those repeats, about one in nine distances between the minima, and one in seven Huang–Rhys factors, moved by 10% or more. Searching 26 crossings in all coordinates changed their barriers by about 20% of their mean, and lowered 5 by over 0.1 eV. In a small cell, VASP's HSE06 repeated 172 sums of the two relaxation energies to 0.3% of their mean in the wider gaps, and to 0.5% in the narrower. In one more it ended in another electronic state, and was 55% higher. A barrier that rests on an extended curve is rough. Searching 47 defects again, with three times the random moves, found a state that was over 0.1 eV lower at 5 of their 154 stable charges (3%), all in oxides.", "definitions": "Q is the mass-weighted distance along the straight line from the higher charge's minimum (x = 0) to the lower's (x = 1). A charge's relaxation energy is its energy at the other's structure above its own minimum. Its phonon energy is from the cell's curvature along Q about that minimum, and its Huang–Rhys factor counts the phonons in its relaxation. A barrier on the curves is the least classical energy at which the two states meet, with the carrier at its band's edge. Tunnelling or a crossing off the line can make a real activation energy far lower, and a repulsive centre's field adds to it. Marcus's is (released − λ)²/4λ, for the mean relaxation energy λ, where the two are within twofold. A capture is inverted if it releases more than the final charge's relaxation energy. Light's energies are vertical ones, between the level and that band's edge. They're given where they lie in the gap and both charges keep the carrier on the defect, and don't show that it glows. A width is at half height, for a Gaussian. It takes one vibration along the line for all those in the cell, and so is narrower than they would give wherever soft and stiff ones both take part. A cross-section is for direct capture by many phonons alone, into one final structure, and is the coefficient over √(3kT/m), with the density-of-states mass. It leaves out capture through excited or hydrogen-like states, other vibrations, Auger capture and light, so a real one can be far larger. The carrier is taken to be in its band, though many oxides trap holes by themselves. A host's atom between the sites, with an empty site beside it, has sometimes just swung aside by about 1 Å, with its bonds whole. A small v is a vacancy.", "notes_with_values_in_HSE06_unless_they_name_another_method": ["In this host HSE06 traps a hole with no defect, about 0.29 eV from its band's edge. So a defect binds one only by as much as its level is deeper than that.", "Some of these results are doubtful; see the notes after them."], "band_gap_eV": {"HSE06": 5.24, "DD-r²SCAN": 6.03, "HISS": 5.89, "r²SCAN": 4.23}, "level_above_valence_band_eV": {"HSE06": 0.65, "DD-r²SCAN": 1.16, "HISS": 1.14, "r²SCAN": 0.06}, "distance_between_the_minima_u½Å": {"HSE06": 5.98, "DD-r²SCAN": 5.36, "HISS": 3.72, "r²SCAN": 1.97}, "longest_move_of_an_atom_Å": {"HSE06": 0.74, "DD-r²SCAN": 0.63, "HISS": 0.21, "r²SCAN": 0.19}, "part_of_each_relaxation_energy_from_ions_beyond_the_cell_eV": 0.31, "states": [{"charge": 2, "net_spin_μB": 5, "structure_in_HSE06": "One O lies between the sites, with 1 Ni at 1.86 Å, 6 O at 2.63 to 3.18 Å and 3 La at 2.65 to 2.89 Å. One Ni lies 0.57 Å from a 7-fold site of La, with 4 O at 1.86 to 1.90 Å. A 4-fold site of O is empty, 1.00 Å from the O and 2.30 Å from the Ni. Those two atoms are 1.86 Å apart.", "relaxation_is_a_rough_one_from_an_extended_curve_in": "HSE06 and r²SCAN", "relaxation_energy_eV": {"HSE06": 1.03, "DD-r²SCAN": 1.08, "HISS": 1.13, "r²SCAN": 0.44}, "phonon_energy_meV": {"HSE06": 15, "DD-r²SCAN": 16, "HISS": 22, "r²SCAN": 18}, "Huang_Rhys_factor": {"HSE06": 52.0, "DD-r²SCAN": 51.0, "HISS": 42.0, "r²SCAN": 12.0}}, {"charge": 1, "net_spin_μB": 4, "structure_in_HSE06": "One Ni lies 0.75 Å from a 7-fold site of La, with 4 O at 1.86 to 1.92 Å.", "relaxation_energy_eV": {"HSE06": 1.25, "DD-r²SCAN": 1.32, "HISS": 1.25, "r²SCAN": 0.53}, "phonon_energy_meV": {"HSE06": 19, "DD-r²SCAN": 20, "HISS": 25, "r²SCAN": 22}, "Huang_Rhys_factor": {"HSE06": 54.0, "DD-r²SCAN": 55.0, "HISS": 43.0, "r²SCAN": 15.0}}], "electron_capture": {"reaction": "Ni_La(+2) + e⁻ → Ni_La(+1)", "centre": "attractive", "energy_released_eV": {"HSE06": 4.59, "DD-r²SCAN": 4.87, "HISS": 4.75, "r²SCAN": 4.16}, "barrier_rests_on_an_extended_curve_in": "HSE06, DD-r²SCAN, HISS and r²SCAN", "barrier_on_the_curves_eV": {"HSE06": "over 2.5", "DD-r²SCAN": "over 2.5", "r²SCAN": "over 2.5"}, "Marcus's_barrier_eV": {"HSE06": "over 2.5", "DD-r²SCAN": "over 2.5", "HISS": "over 2.5", "r²SCAN": "over 2.5"}, "emitted_light_eV": {"HSE06": 3.34, "DD-r²SCAN": 3.56, "HISS": 3.5, "r²SCAN": 3.63}, "its_width_at_0_K_eV": {"DD-r²SCAN": 0.44, "HISS": 0.48, "r²SCAN": 0.37}, "absorbed_light_that_frees_the_carrier_eV": {"DD-r²SCAN": 5.95, "HISS": 5.88}, "doubts_on_the_cross_section": "In HSE06 the capture releases over three times its relaxation energy, where one vibration gives far too little, and other routes usually take over. The coupling was taken at a minimum beyond the stretch over which the curves follow one orbital, so it may be another orbital's. An attractive centre often captures much faster through its hydrogen-like states.", "direct_multiphonon_cross_section_at_300_K_cm²": {"HSE06": "under 1e-24", "DD-r²SCAN": "under 1e-24"}, "in_HSE06": {"coupling_eV_per_u½Å": 0.0054, "coupling_taken_at": "Ni_La(+2)", "Sommerfeld_factor_at_300_K": 13.0}}, "hole_capture": {"reaction": "Ni_La(+1) + h⁺ → Ni_La(+2)", "centre": "repulsive", "energy_released_eV": {"HSE06": 0.65, "DD-r²SCAN": 1.16, "HISS": 1.14, "r²SCAN": 0.06}, "barrier_rests_on_an_extended_curve_in": "HSE06 and DD-r²SCAN", "barrier_on_the_curves_eV": {"HSE06": 0.05, "DD-r²SCAN": 0.0, "HISS": 0.0, "r²SCAN": 0.09}, "Marcus's_barrier_eV": {"HSE06": 0.05, "DD-r²SCAN": 0.0, "HISS": 0.0, "r²SCAN": 0.09}, "emitted_light_eV": {"DD-r²SCAN": 0.08}, "absorbed_light_that_frees_the_carrier_eV": {"HSE06": 1.9, "DD-r²SCAN": 2.47, "HISS": 2.39, "r²SCAN": 0.59}, "doubts_on_the_cross_section": "The coupling was taken at a minimum beyond the stretch over which the curves follow one orbital, so it may be another orbital's.", "direct_multiphonon_cross_section_at_300_K_cm²": {"HSE06": 6.2e-17, "DD-r²SCAN": 2.8e-16}, "its_range_among_the_hybrids_in_decades": 0.7, "in_HSE06": {"coupling_eV_per_u½Å": 0.01, "coupling_taken_at": "Ni_La(+2)", "Sommerfeld_factor_at_300_K": 0.02, "coefficient_at_300_K_cm³_per_s": 4.8e-10, "cross_section_cm²": {"150 K": 1.1e-17, "450 K": 1.3e-16}, "its_activation_energy_near_300_K_eV": 0.05}}, "agreement_between_methods": {"the_level_lies": {"in the gap's lower half": "HSE06, DD-r²SCAN, HISS and r²SCAN"}, "the_lower_barrier_on_the_curves_is": {"the hole's": "HSE06, DD-r²SCAN, HISS and r²SCAN"}, "the_electron's_capture_is": {"inverted": "HSE06, DD-r²SCAN, HISS and r²SCAN"}, "the_hole's_capture_is": {"not inverted": "HSE06 and r²SCAN", "inverted": "DD-r²SCAN and HISS"}, "range_of_λ_among_the_hybrids_as_percent_of_its_mean": 5}, "atoms_in_HSE06": {"orbital_that_takes_the_carrier": "By Löwdin's projections at x = 0.43 and one k-point, which can make like atoms differ, it has 68% on O6 (mostly p), 10% on O1 (mostly p) and 5% on La6 (mostly d), and 5% on the half of the atoms that is furthest from the defect.", "bonds_and_near_distances_that_change_most_Å_from_+2_to_+1": ["La3–O1 3.596 → 2.666", "La4–O1 2.885 → 3.589", "O1–O6 2.64 → 3.23", "O1–O5 2.63 → 3.02", "Ni1–O6 3.30 → 3.55", "O6–La6 2.629 → 2.407", "O1–O4 3.02 → 2.80", "O6–La1 2.753 → 2.560", "O3–O6 3.10 → 3.26", "O10–La5 2.682 → 2.836", "La1–O11 2.601 → 2.754"], "columns": "atom | place at x = 0, in Å from the defect's middle | move to x = 1, in Å | moments at x = 0 and 1, in μB | Bader charges likewise", "nearest_atoms": ["Ni1 | -1.16 -0.67 -0.21 | 0.03 0.03 -0.18 | 2.08 2.07 | 1.53 1.52", "O1 | 0.32 0.19 0.51 | 0.13 0.14 -0.71 | 0.50 0.26 | -1.15 -1.28", "O2 | -2.77 0.28 -0.18 | 0.07 0.04 -0.02 | 0.22 0.26 | -1.29 -1.28", "O3 | -1.14 -2.54 -0.19 | 0.01 0.05 -0.07 | 0.22 0.22 | -1.29 -1.30", "O4 | -0.99 -0.57 -2.10 | -0.14 -0.06 -0.21 | 0.17 0.16 | -1.31 -1.32", "La1 | 2.83 -0.65 0.39 | -0.10 -0.04 0.00 | 0.01 0.01 | 2.15 2.15", "La2 | 0.85 2.78 0.38 | 0.00 -0.03 -0.05 | 0.01 0.01 | 2.15 2.15", "O5 | -1.16 1.79 1.98 | 0.03 -0.04 -0.04 | 0.76 0.82 | -0.92 -0.88", "O6 | 0.97 -1.91 1.99 | 0.20 -0.02 0.01 | 0.77 0.00 | -0.91 -1.44", "O7 | 2.67 -0.56 -1.97 | 0.05 -0.07 -0.05 | 0.00 0.00 | -1.40 -1.40", "La3 | 0.88 0.52 -3.02 | -0.01 -0.01 0.20 | 0.01 0.00 | 2.14 2.14", "O8 | 0.85 2.62 -1.99 | 0.01 0.09 -0.06 | 0.00 0.00 | -1.40 -1.40", "La4 | 0.82 0.46 3.34 | 0.06 -0.07 0.02 | 0.00 0.00 | 2.18 2.16", "O9 | 2.77 1.59 1.76 | -0.09 -0.06 0.01 | 0.01 0.00 | -1.46 -1.47", "O10 | -3.38 -1.95 2.05 | -0.04 0.02 -0.05 | 0.00 0.00 | -1.44 -1.44", "La5 | -1.24 -2.92 3.34 | 0.11 0.00 0.00 | 0.00 0.00 | 2.16 2.16", "O11 | 4.68 -1.78 1.82 | 0.08 -0.03 0.05 | 0.00 0.00 | -1.46 -1.47", "La6 | 2.92 -2.94 3.41 | -0.08 0.01 -0.01 | 0.03 0.00 | 2.14 2.14", "O12 | 4.85 -4.08 4.02 | 0.00 -0.04 0.01 | 0.01 0.00 | -1.39 -1.40"]}, "curves_in_HSE06": {"columns": "x | Q in u½Å | the cell's energy in eV above its own minimum, of Ni_La(+2) | of Ni_La(+1). Brackets mark a point that the curve leaves out, as one charge's electrons are changing their state there or before it, and a dash one that wasn't obtained.", "points": ["-1.20 | -7.20 | 2.648 | –", "-0.95 | -5.68 | 1.449 | –", "-0.68 | -4.08 | 0.652 | –", "-0.39 | -2.34 | 0.186 | (1.247)", "0.00 | 0.00 | 0.000 | (0.938)", "0.14 | 0.86 | 0.019 | 0.716", "0.29 | 1.71 | 0.073 | 0.513", "0.43 | 2.56 | 0.154 | 0.342", "0.57 | 3.42 | 0.257 | 0.204", "0.71 | 4.27 | 0.380 | 0.098", "0.86 | 5.13 | (0.517) | 0.027", "1.00 | 5.98 | (0.661) | 0.000", "1.34 | 7.99 | (0.905) | 0.227", "1.52 | 9.08 | – | 0.670", "1.69 | 10.11 | – | 1.478", "1.84 | 11.01 | – | 2.686"]}, "host_crystal": {"primitive_cell_Å": ["3.9352 0.0000 0.0000", "-1.9676 3.4080 0.0000", "0.0000 0.0000 6.1270"], "supercell_matrix": [[2, 4, 0], [2, -2, 0], [-1, -2, -2]], "nearest_image_Å": 13.6, "means_over_directions_in_r²SCAN": {"optical_permittivity": 4.45, "static_permittivity": 26.2, "mean_longitudinal_optical_phonon_meV": 64}, "masses_of_one_band_and_valley_in_HSE06": {"electron": {"density_of_states": 1.0, "harmonic_mean": 1.0}, "hole": {"density_of_states": 2.3, "harmonic_mean": 1.9}}}, "notes_on_the_results": {"notes_with_values_in_HSE06_unless_they_name_another_method": ["The search for starts, in HSE06 or r²SCAN, met a state well under its own lowest Ni_La(+2), at this charge or another, in which the host had rearranged further or another defect had formed. That state wasn't taken as a start.", "In the search for starts Ni_La(+2) had another spin within 0.1 eV, so its spin is undecided.", "The search for starts, in HSE06 or r²SCAN, met a state well under its own lowest Ni_La(+1), at this charge or another, in which the host had rearranged further or another defect had formed. That state wasn't taken as a start.", "In HSE06 the carrier changes its orbital on the defect between the minima. The curves keep to one orbital, so barriers beyond that change are less sure.", "In HSE06 and DD-r²SCAN an atom moves by over 0.6 Å, so one straight vibration describes the change only roughly.", "In HISS and r²SCAN an atom ended over 0.25 Å from its start, so the values are for another structure than HSE06's.", "With no defect, this host traps two holes in HSE06 as an O–O bond, and this level is little deeper than that, if at all. "]}, "run_times": ["HSE06 relaxation and search for lower electronic states in our DFT code, 3 runs (120 atoms): 41 to 55 s each on one H100.", "HSE06 in our DFT code: both charges' relaxations, the points of both curves, and the searches for lower electronic states (120 atoms): 416 s on one H100.", "HSE06 relaxation of the perfect supercell, and band edges in the primitive cell, in our DFT code (120 atoms): 19 s on one H200.", "HSE06 electron–phonon couplings with the band edges in our DFT code (120 atoms): 259 s on one H100.", "DD-r²SCAN in our DFT code: both charges' relaxations, the points of both curves, and the searches for lower electronic states (120 atoms): 423 s on one H100.", "DD-r²SCAN relaxation of the perfect supercell, and band edges in the primitive cell, in our DFT code (120 atoms): 19 s on one H200.", "HISS in our DFT code: both charges' relaxations, the points of both curves, and the searches for lower electronic states (120 atoms): 407 s on one H100.", "HISS relaxation of the perfect supercell, and band edges in the primitive cell, in our DFT code (120 atoms): 31 s on one H200.", "r²SCAN in our DFT code: both charges' relaxations, the points of both curves, and the searches for lower electronic states (120 atoms): 1,710 s on 32 vCPUs (AMD EPYC 9755).", "r²SCAN relaxation of the perfect supercell, and band edges in the primitive cell, in our DFT code (120 atoms): 18 s on 32 vCPUs (AMD EPYC)."]}